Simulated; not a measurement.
{"formula": "Ba3MnSn2O9", "space_group": "P-3m1", "property": "Mössbauer parameters", "of": {"nucleus": "119Sn"}, "method": {"name": "r²SCAN", "program": "dft", "known_error": "In our tests its isomer shifts missed 27 measured ones by 0.12 mm/s on average, and its splittings were typically a quarter off, and too large for tin(II)."}, "notes": ["Those differ slightly, which adds to the error of any difference between the runs, and can by itself fail a check.", "The parameters are for atoms at rest. Velocities are for the γ ray of 23.87 keV. They are calculated without the U, on the structure and in the magnetic order that r²SCAN+U gave. The splitting has the sign of eQVzz, for the excited level's tabulated quadrupole moment Q of −132 mb (Stone, IAEA, INDC(NDS)-0833, 2021).", "The hyperfine field rests on the calculated magnetic order, leaves out its orbital and dipolar parts, and isn't given as a value. At Sb in Pd₂MnSb it was 15% too large (Phys. Rev. C 13, OSTI 7362589).", "The isomer shift is against CaSnO₃ or SnO₂, from the density at the nucleus by a straight line that is fitted to the measured shifts of 27 sites. How well it ranks similar crystals hasn't been tested.", "Spin–orbit coupling is left out, which can move the gradients at and beside Sn. In our tests it moved some heavy elements' by next to nothing, and Bi's in Bi₂Se₃ by over half.", "The gradients are those of the magnetic state, whose order, uneven filling of the orbitals or slight distortion can give a site a gradient or an asymmetry that the structure's symmetry forbids.", "The remaining notes are on the crystal's structure and ground state.", "In our tests on oxides, the gap in r²SCAN with a U missed measured ones by 0.5 eV on average, and was about as often too wide as too narrow.", "r²SCAN+U can choose the wrong magnetic order, or give one to a crystal that really has none."], "structure": {"cell": {"a": 5.736, "c": 7.024}, "sites": [["Ba", "1a", 0, 0, 0], ["Ba", "2d", "1/3", "2/3", 0.337], ["Mn", "1b", 0, 0, 0.5], ["Sn", "2d", "1/3", "2/3", 0.8272], ["O", "3e", 0.5, 0, 0], ["O", "6i", 0.1606, 0.8394, 0.6597]], "relaxed_in": "r²SCAN+U (U = 1.7 eV on Mn)", "starting_structure": "a calculated one from the Alexandria database"}, "values": {"sites": {"Sn": {"isomer_shift_mm_per_s": 0.07, "quadrupole_splitting_mm_per_s": 0.02, "Vzz_1e21_V_per_m2": -0.28, "asymmetry": 0.02, "Vzz_axis": "along c", "contact_hyperfine_field_T": null}}}, "ground_state": {"method": "r²SCAN+U", "program": "dft", "energy_above_hull_meV_per_atom": 49, "magnetic_order": "antiferromagnetic"}, "notes_on_the_results": {"notes": ["At Sn the calculation gives a contact hyperfine field of size 1.6 T.", "By Löwdin's projections, Sn's valence shell holds 0.75 s and 1.50 p electrons, of which the p orbital along the axis of Vzz holds 0.50 electrons, and the two across it 0.50 each on average. These counts move charge from anions to cations, so they compare only between sites with like neighbours, and to about 0.03 electron. In our tests an imbalance of under 0.2 electron followed the gradient poorly. In a few test crystals an s electron was worth about +3.6 mm/s of shift, and a p electron −0.4."]}, "run_times": {"this_property": ["r²SCAN single point, 2 runs (30 atoms, spin-polarised): 10 s (24 k-points) and 25 s (96 k-points) on 16 vCPUs (AMD EPYC).", "r²SCAN single point with electric field gradients (30 atoms, 96 k-points, spin-polarised): 49 s on 16 vCPUs (AMD EPYC).", "r²SCAN single point (30 atoms, 96 k-points, spin-polarised): 64 s on 16 vCPUs (AMD EPYC).", "Together these used 39 vCPU-minutes."]}}